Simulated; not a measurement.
{"formula": "MoS2", "space_group": "P6_3/mmc", "property": "point defect", "of": {"defect": "interstitial Si"}, "method": {"name": "r²SCAN+rVV10 supercell at one k-point, searched from several starting structures in PBEsol, corrected for its size, and set against HSE06's band edges, with the energies of the states that are stable or nearly so from a larger supercell of 114 atoms", "program": "VASP 6.6.1, with our DFT code for the band edges and the permittivity, and pydefect 0.10.1 for the correction", "known_error": "This sort of defect wasn't checked systematically, but donors' levels deeper than 0.1 eV were 0.4 eV from measured ones on average, and anion vacancies' 0.6 eV; formation energies were 0.5 eV off for Schottky and Frenkel pairs, nearly all in halides, and a like calculation of neutral oxygen vacancies was 0.8 eV off; those tests had no larger supercell."}, "notes": ["Charges from +4 to −2 were calculated, in a supercell of 54 atoms whose images lie 9.5 Å apart. There, at one mean-value k-point, away from Γ, VASP relaxed 32 defect structures with PBEsol, and then, with r²SCAN+rVV10, the best at each charge that the defect held. A relaxation stops, often at its first step in the second functional, once it is predicted to gain under 4 meV more in the first or 8 meV in the second, and that gain is counted. One that runs out of steps may have up to 50 meV left. The size correction (after Kumagai and Oba) uses a static permittivity of 5.8 to 14.8 by axis."], "caution": "Some of these results are doubtful; see the notes after them.", "structure": {"cell": {"a": 3.173, "c": 12.435}, "sites": [["Mo", "2c", "1/3", "2/3", 0.25], ["S", "4f", "1/3", "2/3", 0.6249]], "relaxed_in": "r²SCAN+rVV10", "starting_structure": "a measured one from the Crystallography Open Database"}, "values": {"host_band_gap_eV": 1.47, "stable_charges": [2, 1, 0, -2], "transition_levels": [{"charges": "+2/+1", "above_valence_band_eV": 0.81, "below_conduction_band_eV": 0.66}, {"charges": "+1/0", "above_valence_band_eV": null, "below_conduction_band_eV": null}, {"charges": "0/-2", "above_valence_band_eV": null, "below_conduction_band_eV": null}], "formation_energy_with_fermi_level_at_valence_band_top_eV": {"+2": 1.96, "+1": 2.77, "0": null, "-2": 6.27}, "formation_energy_with_fermi_level_in_mid_gap_eV": 3.43, "growth_for_these_energies": {"favours_the_defect": "most", "chemical_potentials_from_elements_at_0_K_eV": {"Si": -0.26}, "in_equilibrium_with": ["solid MoSi₂ from the Materials Project", "solid SiS₂ from the Materials Project"]}, "unpaired_electrons": {"+2": 0, "+1": 1, "0": 0, "-2": 0}, "capture_of_a_carrier": {"charge_before": 1, "captures": "hole", "zero_phonon_line_eV": 0.81, "relaxation_energy_eV": 0.04, "mean_phonon_energy_meV": null, "huang_rhys_factor": null, "classical_barrier_to_nonradiative_capture_eV": null, "emission_peak_if_radiative_eV": 0.78, "emission_width_at_300_K_eV": 0.1}}, "ground_state": {"method": "r²SCAN+rVV10", "program": "our DFT code", "energy_above_hull_meV_per_atom": 0, "magnetic_order": "none"}, "notes_on_the_results": {"notes": ["Aligned by the mean electrostatic potential, HSE06's valence-band top lies 0.28 eV below r²SCAN+rVV10's, and its conduction-band bottom 0.18 eV above r²SCAN+rVV10's, whose gap is 1.02 eV with the supercell's settings. Unless it is said below, a deep level stays put while those edges move, so its depth changes by that edge's shift.", "With r²SCAN+rVV10, VASP also relaxed the states that are stable or nearly so in a larger supercell, of 114 atoms whose images lie 13.8 Å apart, and corrected them likewise. That changed their energies by +0.14 eV at +2, −0.03 eV at +1, −0.08 eV at 0, +0.02 eV at −1 and +0.05 eV at −2. The results include those changes, while the structures, the relaxation that follows a capture and any other state's energy are the first cell's. Counting from the valence-band top, the first cell alone gave (+2/+1) at 0.98 eV; (+1/−2) at 1.14 eV. Not all of that is settled. A still larger cell might move (+2/+1) and the formation energy by up to as much again, either way.", "At a charge of +2, it has 6 S at 2.39 to 2.43 Å. At a charge of +1, with one unpaired electron and 61% of the atoms' spin on four Mo and one Si, it has 6 S at 2.41 Å. At a charge of 0, it has 6 S at 2.37 to 2.42 Å. At a charge of −2, it has 1 S at 1.94 Å, and one S atom has moved 1.3 Å away from it.", "From its element at 0 K, whatever else that would form, it costs 0.26 eV less.", "At a charge of +1 the defect can capture a hole from the valence-band top, which frees 0.81 eV. The atoms then move, by 1.7 amu^½ Å in mass-weighted distance, and give 0.04 eV to phonons, so the emission peaks at 0.78 eV. They relax too little within the cell for the phonons' energy to be told from noise, but by a classical estimate the band is 0.10 eV wide at half its height at 300 K. As it came, that energy is 36 meV, for a Huang–Rhys factor of 1.0, which is only for information. The two states' parabolas cross 4.2 eV up, which is the classical barrier to capture without light. Any error in HSE06's gap passes into these energies. With so little relaxation the barrier can't be told from noise either. In our tests in GaN, this method's emission peaks were 0.15 to 0.9 eV too low.", "At a charge of 0 at least one starting structure didn't settle, or rearranged the whole cell, and is left out.", "These numbers aren't settled, and are only for information. With the Fermi level at the valence-band top, the formation energy came out at 3.88 eV at a charge of 0 and 5.44 eV at −1. Counted from the valence-band top, the runs put the level (+1/0) at 1.11 eV and the level (0/−2) at 1.19 eV.", "With the Fermi level at the valence-band top, the formation energy is 3.23 eV at a charge of +4. By these runs that charge is never stable, and in a larger cell the defect may not keep it.", "The energy at a charge of 0 and the levels beside it aren't settled, since they turn on whether one of its orbitals shifts with a band edge from r²SCAN to HSE06. Each charge's spin was chosen at a k-point that splits degenerate levels, and in PBEsol unless another came close there, so a higher one may be the true one. Only its likeliest places were calculated, so a lower one may have been missed. Only the nearest neighbours are listed, so longer bonds may be left out.", "The functionals r²SCAN+rVV10 and HSE06 agree that this defect can turn positive (a donor level) or negative (an acceptor level), but not on its charges: in r²SCAN+rVV10 it is stable at a charge of +2, +1, 0 and −2; in HSE06 at +2, +1 and −2. A level counts here however deep it is, and needn't dope the crystal. Further charges may be stable in HSE06. The one level that can be compared is (+2/+1): r²SCAN+rVV10 and HSE06 put it 55% and 58% of the way up their gaps, and differ by 3% of the gap. Levels that aren't settled in r²SCAN+rVV10 are left out of this comparison, and the functionals may differ more on those. These results aren't independent: the hybrid starts from r²SCAN+rVV10's structures and spins and tries no other charge, and r²SCAN+rVV10 takes HSE06's band edges. The defect wasn't calculated in DD-RSH-CAM.", "Across a series of dopants between the atoms in this crystal, r²SCAN+rVV10 and HSE06 mostly agree on the trend of the levels that both give as values. Among 18 dopants, 64 pairs of those levels have the same charges and lie at least 5% of the gap apart in some functional, and both put 55 of these pairs in the same order. That leaves out any level that one of them doesn't settle, on which they may agree less. On whether a dopant can turn positive, negative, both or neither anywhere in the gap, they agree for 22 of the 23 whose stable charges both give. DD-RSH-CAM has too few of those levels to be compared.", "The remaining notes are on the crystal's structure and ground state.", "At its size, the gap in r²SCAN+rVV10 is typically 20 to 40% too narrow, by our tests, and can be under half the real one."]}, "run_times": {"this_property": ["Our DFT code, r²SCAN single point, 2 runs (6 atoms): 4 s (98 k-points) and 9 s (432 k-points) on 4 vCPUs (Intel Xeon).", "Our DFT code, r²SCAN single point with band energies, 4 runs (6 atoms): from 7 s (98 k-points, bands at 8 k-points) to 11 s (98 k-points, bands at 79 k-points) on 4 vCPUs (Intel Xeon), summing to 34 s.", "Our DFT code, HSE06 single point with band energies (6 atoms, 243 k-points, bands at 4 k-points): 47 s on 16 vCPUs (Intel Xeon).", "Our DFT code, r²SCAN DFPT Γ-point phonons, permittivity and Born charges with their ground state (6 atoms, 243 k-points, further k-points of its own for the field's response): 12 s on 16 vCPUs (Intel Xeon).", "pydefect, finite-size charge corrections, 37 runs: 2 to 4 s each on 4 vCPUs (AMD EPYC), summing to 82 s.", "Its runs, timed or not, include those on the perfect crystal, and any on an element, but not those behind its hull of competing phases."]}}